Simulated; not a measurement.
{"material": "amorphous Al₂O₃", "defect": "interstitial Mg", "method": "These results are calculated by density functional theory, in the hybrid HSE06 unless a key names another functional. The film is modelled by 6 periodic cells, with no surface, which were chosen from 8 for a low energy and a wide gap. First the learned potential PET-MAD-S 1.6 quenched them from the melt at about 60 K/ps, with springs to keep hot anions from pairing. r²SCAN then aged each by keeping whichever of over 100 local disturbances lowered it, and r²SCAN+rVV10 relaxed it to zero stress. Plain r²SCAN then relaxed its atoms once more. Each site is a random hollow of a cell. The film only relaxes about the defect, and isn't melted or annealed with it, so an impurity that was there during growth may be bonded otherwise. The search can move the defect by a bond or more, and to another place at each charge. Our plane-wave PAW DFT code relaxed each charge at fixed volume and spin, first in r²SCAN (500 eV) from distorted starts and from the neighbouring charges' structures, and then in HSE06 (450 eV) from the best of those, at the k-point (¼, ¼, ¼), with Γ too for the band edges. Spin–orbit coupling and zero-point motion are left out. Charged cells have Kumagai and Oba's correction, and vertical levels that of Gake et al., both in our own code, with the film's dielectric constants from perturbation theory in r²SCAN, at Γ in one to three of its cells.", "known_error": "In our tests, mostly on vacancies, H and main-group guests in oxides and nitrides, a site's thermodynamic level in HSE06 moved by 0.05 eV in VASP at the same structures (root mean square), by 0.2 in a cell four times as large, and by 0.2 with 60% more starts, which moved a mean of six sites by 0.1. Most hardly moved, and a few by 1 eV or more. Those starts moved HSE06's vertical levels by 0.4 eV, and formation energies in both HSE06 and r²SCAN by 0.2, apart from two sites in Si₃N₄. Where we compared them, HSE06's gaps of such cells lay from about 1.5 eV under measured ones (SiO₂ and AlN) to about 1 over (Nb₂O₅), so whether a level near an edge is in a real film's gap isn't settled.", "check_against_measurements": "In HSE06, eleven vertical levels in amorphous oxides were 0.9 eV from measured absorption, photoemission and detrapping energies (root mean square), which misses our bar of 0.6, though an absorption also has the attraction that these leave out. The error in a change was 1.2 eV, against 2.1 for predicting none. HSE06's thermodynamic levels in two silicate glasses failed against redox potentials in melts: under 80% of pairs were in order, and changes were worse than predicting none. A melt compensates each charge and these cells don't, and the errors follow the defect's charge, by about 1 eV for each unit.", "definitions": "A level is the Fermi level at which two relaxed charges are equal in energy, whatever barrier lies between them. A vertical level keeps the atoms of its first charge, and has no attraction between electron and hole. Each method's edges are its own highest filled and lowest empty levels of the same cell with nothing added. They can be tail states, and they and the film's own traps can lie on the miscoordinated atoms that a fast quench leaves. U is the level at which a charge gains an electron less that at which it loses one. It is given only at sites where every carrier is on or beside the defect, and the spin on the Mg changes in both steps with no bond between anions made or broken, so its mean needn't be the difference of the mean levels. A carrier counts as spread if under about half of it lies in a sphere of 15 atoms' volume. So small a cell can't hold a shallow, hydrogen-like state. A state with no unpaired electron is spin-restricted. Each method has its own state of each charge, which is the lowest that it found, except that one with a spread carrier has to be 0.7 eV lower to count, and one with a carrier trapped elsewhere 0.5 eV. Charges that weren't tried can be lower, as the film itself can trap further carriers. A bond is any contact within 0.45 Å of the covalent radii's sum that no third atom bridges at over 80°. Formation energies have the Fermi level at the method's own valence edge, and exchange atoms with hcp Mg. They leave out what the glass itself gained, where undoing the defect shows a gain. If the Mg held all the change, its formal valence would be the charge. An atom's spin or share is that in its Voronoi cell.", "charges_tried": ["+2", "+1", "0"], "site": "1 of 6", "place_angstrom": [0.39, 4.83, 5.18], "the_host_cells_atoms_by_number_of_bonds_in_r2scan": {"Al": {"4": 16, "5": 25, "6": 3}, "O": {"3": 57, "4": 9}}, "structure_before_relaxing_made_from_the_r2scan_host": {"lattice_angstrom": [[10.449, 0.259, -0.019], [0.262, 10.756, 0.165], [-0.018, 0.166, 10.526]], "positions_angstrom": {"Al1": [6.58, 10.98, 6.12], "Al2": [1.52, 3.31, 2.31], "Al3": [10.37, 10.93, 10.51], "Al4": [8.77, 9.14, 6.63], "Al5": [0.96, 8.06, 4.69], "Al6": [7.98, 6.15, 5.68], "Al7": [7.41, 5.79, 0.95], "Al8": [1.61, 1.05, 4.25], "Al9": [8.69, 9.91, 3.99], "Al10": [6.87, 8.11, 9.58], "Al11": [3.22, 6.97, 6.41], "Al12": [0.59, 3.12, 9.96], "Al13": [7.49, 10.69, 8.89], "Al14": [1.97, 8.17, 0.34], "Al15": [7.81, 3.78, 6.49], "Al16": [9.69, 1.61, 2.25], "Al17": [3.84, 7.44, 8.91], "Al18": [6.01, 8.2, 6.85], "Al19": [8.77, 5.45, 8.91], "Al20": [4.64, 2.1, 4.0], "Al21": [2.36, 0.94, 8.54], "Al22": [9.95, 7.95, 9.27], "Al23": [9.3, 7.01, 3.03], "Al24": [0.28, 5.63, 0.72], "Al25": [6.92, 1.86, 1.5], "Al26": [3.53, 3.02, 10.41], "Al27": [8.29, 2.46, 8.82], "Al28": [2.07, 0.73, 1.0], "Al29": [0.48, 2.52, 6.94], "Al30": [1.43, 8.69, 7.69], "Al31": [2.34, 6.33, 3.1], "Al32": [4.79, 7.46, 1.51], "Al33": [3.37, 9.71, 3.6], "Al34": [5.03, 2.28, 7.23], "Al35": [3.55, 10.23, 6.75], "Al36": [7.92, 4.07, 3.42], "Al37": [2.69, 4.0, 5.0], "Al38": [4.94, 5.2, 5.42], "Al39": [5.03, 4.35, 2.28], "Al40": [3.0, 4.25, 7.91], "Al41": [9.11, 1.53, 5.36], "Al42": [6.05, 3.78, 9.64], "Al43": [5.94, 10.16, 3.1], "Al44": [8.3, 9.64, 1.15], "O45": [1.94, 4.58, 3.37], "O46": [7.37, 9.26, 7.85], "O47": [2.87, 2.28, 4.47], "O48": [5.61, 1.81, 5.51], "O49": [8.24, 3.07, 4.85], "O50": [7.26, 5.09, 9.97], "O51": [0.45, 1.38, 5.6], "O52": [5.01, 6.96, 5.99], "O53": [10.07, 8.86, 7.75], "O54": [2.48, 8.13, 3.67], "O55": [6.75, 4.95, 2.36], "O56": [8.8, 0.74, 9.12], "O57": [8.7, 5.3, 7.07], "O58": [3.09, 5.77, 5.11], "O59": [8.58, 5.74, 4.06], "O60": [0.42, 1.44, 0.49], "O61": [3.13, 1.2, 10.1], "O62": [4.38, 0.35, 3.52], "O63": [6.9, 3.4, 7.97], "O64": [2.2, 10.81, 2.81], "O65": [1.96, 10.34, 7.85], "O66": [0.55, 2.14, 3.14], "O67": [9.4, 3.76, 9.33], "O68": [7.03, 10.84, 1.94], "O69": [7.63, 7.79, 6.01], "O70": [8.44, 10.92, 6.26], "O71": [6.68, 4.94, 5.61], "O72": [0.93, 1.95, 8.52], "O73": [2.21, 3.86, 9.5], "O74": [0.57, 3.97, 1.0], "O75": [9.1, 6.2, 1.45], "O76": [1.55, 7.63, 6.25], "O77": [3.39, 8.48, 7.52], "O78": [3.28, 6.01, 8.01], "O79": [5.64, 2.51, 2.51], "O80": [9.16, 0.23, 1.28], "O81": [1.66, 3.81, 6.61], "O82": [7.11, 9.7, 10.31], "O83": [8.29, 7.22, 9.16], "O84": [4.59, 4.06, 4.02], "O85": [6.38, 7.2, 0.72], "O86": [4.09, 6.06, 2.31], "O87": [1.51, 6.75, 1.33], "O88": [4.86, 3.98, 0.5], "O89": [5.26, 9.76, 6.36], "O90": [4.51, 3.19, 8.81], "O91": [9.11, 2.58, 7.05], "O92": [0.46, 6.75, 3.66], "O93": [5.56, 7.6, 8.55], "O94": [9.7, 9.16, 10.57], "O95": [8.35, 2.8, 2.16], "O96": [4.81, 8.87, 2.59], "O97": [3.57, 1.15, 7.28], "O98": [8.56, 8.64, 2.68], "O99": [4.19, 3.9, 6.51], "O100": [6.98, 2.36, 10.28], "O101": [3.71, 7.99, 10.61], "O102": [1.62, 10.07, 10.91], "O103": [6.21, 0.95, 7.76], "O104": [2.65, 10.26, 5.2], "O105": [9.19, 0.72, 3.74], "O106": [2.79, 2.45, 1.48], "O107": [7.01, 10.05, 4.48], "O108": [9.82, 9.03, 5.05], "O109": [10.35, 6.18, 9.54], "O110": [1.44, 7.9, 9.27], "Mg111": [0.39, 4.83, 5.18]}}, "gap_in_hse06_ev": 5.67, "gap_in_r2scan_ev": 4.57, "levels": [{"charges": "+2/+1", "above_valence_edge_in_hse06_ev": 5.47, "below_conduction_edge_in_hse06_ev": 0.21, "above_valence_edge_in_r2scan_ev": 4.52}, {"charges": "+1/0", "above_valence_edge_in_hse06_ev": 4.8, "below_conduction_edge_in_hse06_ev": 0.87, "above_valence_edge_in_r2scan_ev": 4.05}, {"charges": "+2/0", "above_valence_edge_in_hse06_ev": 5.13, "below_conduction_edge_in_hse06_ev": 0.54, "above_valence_edge_in_r2scan_ev": 4.29}], "vertical_levels": [{"from_charge": "+1", "to_charge": "+2", "above_valence_edge_in_hse06_ev": 2.74, "below_conduction_edge_in_hse06_ev": 2.93}, {"from_charge": "0", "to_charge": "+1", "above_valence_edge_in_hse06_ev": 2.89, "below_conduction_edge_in_hse06_ev": 2.78}], "u_by_charge_in_hse06_ev": {"+1": -0.67}, "states_in_hse06": [{"charge": "+2", "unpaired_electrons": 0, "lowest_of_the_charges_tried_at_fermi_levels": "below 5.13 eV", "formation_energy_in_r2scan_ev": -6.78, "correction_included_in_hse06_ev": 1.03, "bonds_of_the_added_Mg": "O at 1.97, O at 2.09, O at 2.11, O at 2.31, O at 2.34 Å", "other_minima": [{"uncorrected_energy_over_this_in_hse06_ev": 0.15, "unpaired_electrons": 0}], "unpaired_electrons_tried_in_either_method": [0], "starts": {"HSE06": 2, "r²SCAN": 8}, "largest_force_ev_per_angstrom": 0.028, "relaxed_positions_of_atoms_that_moved_over_0.15_angstrom": {"Al5": [1.09, 8.25, 4.72], "Al6": [7.77, 6.25, 5.77], "Al7": [7.46, 5.75, 1.16], "Al10": [6.7, 8.05, 9.71], "Al17": [3.63, 7.61, 8.95], "Al22": [9.65, 7.94, 9.27], "Al23": [9.38, 7.1, 3.16], "Al25": [7.05, 1.61, 1.41], "Al29": [0.45, 2.58, 6.76], "Al36": [7.39, 3.42, 3.28], "Al39": [4.96, 4.52, 2.3], "Al40": [3.37, 4.35, 8.16], "Al42": [6.2, 3.71, 9.73], "O46": [7.31, 9.48, 7.75], "O50": [7.34, 5.03, 10.19], "O55": [6.73, 4.92, 2.53], "O59": [8.82, 6.08, 4.44], "O63": [7.12, 3.6, 8.09], "O68": [6.99, 10.67, 1.92], "O69": [7.54, 7.88, 6.12], "O72": [1.05, 2.17, 8.34], "O73": [2.35, 3.9, 9.54], "O75": [9.12, 6.23, 1.62], "O76": [1.42, 7.43, 6.27], "O77": [3.29, 8.49, 7.35], "O79": [6.01, 2.35, 2.76], "O80": [9.06, 0.29, 1.14], "O81": [1.16, 4.03, 6.04], "O83": [8.06, 7.19, 9.05], "O88": [4.95, 3.81, 0.63], "O92": [0.58, 6.75, 3.84], "O93": [5.39, 7.83, 8.62], "O95": [8.37, 2.71, 1.99], "O99": [4.01, 3.85, 6.54], "O100": [7.0, 2.19, 10.22], "O104": [2.5, 10.16, 5.15], "O109": [10.2, 6.28, 9.58], "O110": [1.73, 7.84, 9.23], "Mg111": [0.12, 5.64, 5.58]}}, {"charge": "+1", "unpaired_electrons": 1, "carriers": "on or beside the defect", "formation_energy_in_r2scan_ev": -2.25, "correction_included_in_hse06_ev": 0.39, "bonds_of_the_added_Mg": "O at 2.11, O at 2.13, O at 2.13, O at 2.18, Al at 2.98 Å", "atoms_with_most_spin": [{"atom": "Mg111", "spin": 0.32}, {"atom": "Al6", "spin": 0.23, "from_the_added_atom_angstrom": 3.0, "bonds": "O at 1.74, O at 1.80, O at 1.83, O at 1.85, Mg at 2.98 Å"}, {"atom": "O57", "spin": 0.1, "from_the_added_atom_angstrom": 3.0, "bonds": "Al at 1.80, Al at 1.80, Al at 1.84 Å"}], "unpaired_electrons_tried_in_either_method": [1], "starts": {"HSE06": 1, "r²SCAN": 19}, "largest_force_ev_per_angstrom": 0.019, "relaxed_positions_of_atoms_that_moved_over_0.15_angstrom": {"Al5": [1.05, 8.29, 4.66], "Al6": [8.22, 6.16, 5.71], "Al37": [2.85, 3.99, 4.93], "Al38": [5.09, 5.18, 5.47], "O58": [2.85, 5.82, 5.12], "O81": [1.55, 3.95, 6.51], "O92": [0.5, 6.77, 3.82], "Mg111": [0.74, 5.71, 5.65]}}, {"charge": "0", "unpaired_electrons": 0, "carriers": "on or beside the defect", "lowest_of_the_charges_tried_at_fermi_levels": "above 5.13 eV", "formation_energy_in_r2scan_ev": 1.8, "bonds_of_the_added_Mg": "O at 2.11, O at 2.12, O at 2.17, O at 2.29, Al at 2.59 Å", "other_minima": [{"uncorrected_energy_over_this_in_hse06_ev": -0.39, "unpaired_electrons": 0, "carriers": "some trapped elsewhere in the film"}, {"uncorrected_energy_over_this_in_hse06_ev": 0.56, "unpaired_electrons": 2, "carriers": "some trapped elsewhere in the film"}], "unpaired_electrons_tried_in_either_method": [0, 2], "starts": {"HSE06": 3, "r²SCAN": 21}, "largest_force_ev_per_angstrom": 0.022, "relaxed_positions_of_atoms_that_moved_over_0.15_angstrom": {"Al5": [1.08, 8.28, 4.65], "Al6": [8.7, 6.28, 5.84], "Al16": [9.52, 1.68, 2.38], "Al36": [7.71, 4.2, 3.68], "Al37": [2.82, 3.96, 4.91], "O49": [8.41, 3.07, 4.88], "O57": [8.27, 5.28, 7.26], "O58": [2.91, 5.8, 5.13], "O60": [0.5, 1.43, 0.32], "O63": [6.8, 3.27, 7.91], "O71": [6.71, 4.65, 5.26], "O72": [1.02, 2.05, 8.4], "O81": [1.62, 3.92, 6.5], "O95": [8.2, 2.84, 2.26], "O108": [9.92, 9.14, 5.07], "Mg111": [0.83, 5.73, 5.75]}}]}